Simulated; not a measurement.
{"film": "amorphous In–Ga–Zn oxide (In:Ga:Zn = 1:1:2)", "defect": "one added H", "series": "Added H atoms in amorphous In–Ga–Zn oxide (In:Ga:Zn = 1:1:2), from site to site", "method": "Plane-wave PAW DFT in our DFT code, at the one k-point (¼, ¼, ¼) and at the film's own fixed lattice. r²SCAN found the structures, with the middle of a smooth cutoff at 330 eV in the searches and then at 540 eV. HSE06, DD-PBE0 and HISS are single points at those structures, at 510 eV. DD-PBE0 has 1/ε∞ = 0.28 of exact exchange, by the film's calculated ε∞, and HISS is a double range-separated hybrid. An even number of electrons was relaxed without spin, and then tested for a lower magnetic state in r²SCAN, but in the hybrids only at saddles with a narrow gap. \"HSE06, relaxed\" is no single point, but has each structure converged again in HSE06. At each charge DFT relaxed starting structures about the site, and for a full shell that stayed there a learned potential proposed more. The lowest form at the site was taken, which needn't be the lowest in the cell. Where hops were searched, it then settled, step by step, into any lower minimum that it reaches with its electrons kept, either over less than 0.2 eV or, if that minimum is no hop away, by a way no higher than its lowest hop. Values are for the settled form unless they say otherwise. H was searched throughout one sphere, of radius 3.5 Å about an O, so its forms lie at different places. At +1 it's a hydroxyl. At −1 it was searched as H⁻ on metal, and separately as a hydroxyl beside two electrons that metals trap within 4.2 Å of the H, and a level takes the lower of those in each method unless it says otherwise. That second search mostly began by drawing two metals together as the O between them made way. It had no learned potential, hops or settling, so how fast its form arises is unknown, and charge 0 wasn't started from it. A formation energy has the Fermi level at the conduction edge, counts O from ½O₂ and H from ½H₂ at rest, and has Kumagai and Oba's correction for a charge's images. A level (q/q′) is the Fermi level at which those charges tie. Levels are counted from the same method's conduction edge in the perfect cell, with its atoms at rest, so a negative one is in the gap and a positive one in the band. That edge is at Γ, from a 2×2×2 mesh. Electrons that spread over more than a quarter of the atoms are the band's, and give no value. Atoms' shares and charges, lengths and harmonic wavenumbers are r²SCAN's. A free energy adds the ideal gas and three modes for each atom that comes or goes, and no other change in the film's vibrations or edges. To see whether the glass itself had relaxed, each full shell's form was undone, with any missing O put back in the best of up to 25 holes. A form one hop away wasn't, and may include such a gain. It's the end of one of the lowest few hops, and others may end lower. In, Ga and Zn count as bonded to O within 2.65, 2.35 and 2.5 Å, and to H within 2.45, 2.2 and 2.25. A bond to O is broken or made if it passes that by 0.15 Å on both sides. Coordinates are in Å from the O, the vacant site, the H or the middle of two H.", "film's_making": "The film is modelled by 8 cubic, periodic and stoichiometric cells of 162 atoms, with no surface and no hydrogen of their own. A learned potential cooled each from a melt, at 30 K/ps from 1,900 to 700 K, at no pressure. Most compositions were cooled more slowly, but those like this one then tend to crystallise. r²SCAN relaxed the cells to zero pressure, though a cube keeps a shear stress of about 1 GPa, and aged them: it put a vacancy (neutral, and +2) or a proton at each O, or a hydride beside each metal atom, relaxed, undid that and relaxed again, and kept any form that was over 0.04 eV lower with no O–O or metal–metal bond. A wider search can still find lower ones. A sputtered or ALD film isn't made so, and its structure may differ.", "known_errors": "At 34 sites r²SCAN's search was repeated with twice the effort and another seed. Of their 60 forms, 49 kept their energy within 0.05 eV. Seven came out lower, by up to 0.4 eV (about 30% of r²SCAN's gap), and four higher, by up to 0.75. Forms in five compositions were relaxed again in cells eight times as large, in r²SCAN at the lower cutoff and with no new search. Some bare vacancies then gave their electrons to the band, and fell by 0.4 to 1.5 eV (30% of r²SCAN's gap or more), so the small cell can hold forms that a film wouldn't. They were all three neutral ones whose filled level lay within 0.3 eV of the conduction edge, three of 13 from there to 0.7, and seven of nine at +1 within 0.6, but none of 13 deeper forms. With electrons kept at the defect, 39 levels moved by 0.05 eV (root mean square; 4% of that gap), and 81 formation energies by 0.06, but 20 others, in which more than five atoms move over 0.5 Å, by 0.18 (15%). At the same structures, 16 r²SCAN levels differed in VASP by 0.04 eV, and 40 formation energies by 0.07 (root mean squares; 3 and 5% of the gap). From each method's conduction edge, 29 levels lay on average 0.57 eV higher in r²SCAN than in the RPA with G₀W₀'s edge, and 0.40 higher in HSE06 (19 and 14% of G₀W₀'s gap). DD-PBE0's and HISS's differed from the RPA's by 2 and 5% of it (root mean squares), though their gaps are 17% wider. Those tests were made before the hydroxyl was searched at −1. With about twice the starts its energy stayed within 0.05 eV at 17 of 24 sites, fell at six, by up to 0.3 eV (about 25% of r²SCAN's gap), and rose at one, by 0.4. A site then also starts from the whole cell's other minima, which lowered about one in eight, by a median of 0.3 eV and up to 1.2. Others may be missed by as much. In cells eight times as large, 20 forms with two electrons trapped beside one H were relaxed again too. Five of the nine whose filled level lay over r²SCAN's conduction edge or within 0.3 eV of it gave them to the band, but none of 11 deeper ones. With their electrons kept, their levels moved by 0.05 eV (root mean square; 3% of r²SCAN's gap). With the hydroxyl, 13 r²SCAN levels differed in VASP by 0.02 eV (2% of the gap), and 11 lay on average 0.57 eV over the RPA's, HSE06's 0.36 over, DD-PBE0's 0.04 under and HISS's 0.06 over (19, 12, 1 and 2% of G₀W₀'s gap). The correction for images puts its whole charge at the H, which by a model of two point charges lowers its level by about 0.02 eV.", "lab_check": "We found no measured thermodynamic level or formation energy of this defect in an amorphous film, so those and their trends with composition are unchecked. r²SCAN and HSE06 make H a shallow donor in crystalline ZnO, In₂O₃ and β-Ga₂O₃, as H or muonium is observed to be, while DD-PBE0 and HISS put its (+1/−1) level 0.3 eV under β-Ga₂O₃'s conduction edge. In dense amorphous InGaZnO₄ each method makes the lowest H⁺ stabler than the lowest H⁻ up to the conduction edge, in all eight cells, and in HSE06 no neutral atom was stable at any of 58 sites, as measured carriers and muons imply. A hydroxyl beside two trapped electrons, which was searched after that check, is stabler than the cell's lowest H⁺ at the edge in one of them in DD-PBE0 and HISS, and in none in r²SCAN or HSE06. With no bar set, H⁻'s filled level there (at the 50 or so sites where it stood out from the valence band) was on average 27% shallower in HSE06 than a measured state that grows with H but may be OH's, and 3 to 6% deeper in HISS and DD-PBE0. Five of hydrogen's harmonic wavenumbers in crystalline ZnO and In₂O₃ were 5.3% from measured ones in r²SCAN (root mean square, with the stretches' anharmonicity taken out), which just misses our bar of 5%. HSE06's gap of amorphous InGaZnO₄ is 21% under measured ones, and DD-PBE0's and HISS's are 8 to 9% over.", "cell": {"atoms": "In18 Ga18 Zn36 O90", "side_Å": 12.91, "film's_density_g/cm³": 5.67}, "site": "cell 7, site 125, an O that was chosen at random, apart from its cell's others", "cell's_gap_eV": {"r²SCAN": 1.4, "HSE06": 2.58, "DD-PBE0": 3.57, "HISS": 3.47, "HSE06, relaxed": 2.64}, "calculated_static_permittivity_in_the_correction": 11.5, "charges": [{"charge": "+1", "starting_structures": "48, of which 10 went to another place or bonding", "hydrogen_is": "a hydroxyl", "hydrogen": [{"nearest_O_Å": 1.015, "next_O_Å": 1.6, "between_those_O_Å": 2.59, "nearest_O's_metals": "Ga at 1.85 Å (4 O), Zn at 2.20 Å (4 O), In at 2.22 Å (5 O)", "Bader_charge_e": 0.65}], "from_the_chosen_site_Å": 3.33, "film's_change": {"furthest_move": "Ga by 1.16 Å", "move_over_0.5_Å": "1 Ga, 1 Zn and 3 O", "bonds_broken": "1 Ga–O and 2 Zn–O", "bonds_made": "1 Ga–O and 2 Zn–O"}, "atoms_within_3.5_Å_xyz": "H 0.00 0.00 0.00; O -0.04 0.26 0.98; O -0.34 -0.57 -1.46; Ga 1.29 1.26 1.78; O -2.17 -1.16 0.99; In -0.22 -1.67 2.07; Zn -2.12 0.81 1.46; Zn -2.24 -1.14 -1.02; Zn -0.27 0.78 -2.78; Ga 0.28 -2.25 -2.06; O 2.52 1.77 0.59; O 1.82 -1.86 1.77; O -2.16 2.46 0.45; O 0.24 2.53 -2.23", "H's_wavenumbers_cm⁻¹": [2752, 1165, 1050], "formation_energy_eV": {"r²SCAN": -1.13, "HSE06": -0.91, "DD-PBE0": -0.48, "HISS": -0.53, "HSE06, relaxed": -0.88}, "of_which_the_images'_correction_in_r²SCAN_eV": 0.14, "to_add_for_a_free_energy_eV": {"for its H, against 0.05 bar of H₂": {"100 °C": 0.43}}}, {"charge": "0", "searched_without": "any start from the hydroxyl beside trapped electrons, which with one electron may be a form too, and the lowest", "starting_structures": "2, of which 1 trapped their charge elsewhere in the film and 1 gave electrons to the conduction band", "no_form": "r²SCAN found none here, and the hybrids weren't tried."}, {"charge": "−1", "searched_as": "H⁻ on metal", "starting_structures": "45, of which 5 went to another place or bonding and 2 gave electrons to the conduction band", "hydrogen_is": "H on metal", "hydrogen": [{"nearest_O_Å": 2.433, "its_metals": "Zn at 1.65 Å (3 O), Ga at 1.73 Å (4 O)", "Bader_charge_e": -0.44}], "from_the_chosen_site_Å": 2.87, "film's_change": {"furthest_move": "O by 0.97 Å", "move_over_0.5_Å": "1 O", "bonds_broken": "1 Zn–O"}, "atoms_within_3.5_Å_xyz": "H 0.00 0.00 0.00; Zn -1.12 -0.45 1.12; Ga 1.64 -0.18 -0.52; O 1.07 1.06 -1.91; O 1.83 -1.49 0.95; O -1.13 -2.46 1.16; O -2.94 -0.42 0.47; O 0.97 2.90 0.31; O 2.97 0.77 0.41; O -1.12 0.46 2.87; O 2.72 -1.12 -1.73; Ga 1.36 2.82 -1.50", "H's_wavenumbers_cm⁻¹": [1684, 909, 431], "highest_filled_Kohn–Sham_level_with_over_8%_on_H,_where_near_or_over_the_valence_edge_eV": {"HSE06": -2.31, "DD-PBE0": -3.29, "HISS": -3.19}, "formation_energy_eV": {"r²SCAN": 0.79, "HSE06": 0.63, "DD-PBE0": 0.19, "HISS": 0.22, "HSE06, relaxed": 0.6}, "of_which_the_images'_correction_in_r²SCAN_eV": 0.14, "to_add_for_a_free_energy_eV": {"for its H, against 0.05 bar of H₂": {"100 °C": 0.3, "250 °C": 0.42}}}, {"charge": "−1", "searched_as": "a hydroxyl beside two trapped electrons", "starting_structures": "89, of which 8 trapped their charge elsewhere in the film, 18 gave electrons to the conduction band and 12 went to another place or bonding", "hydrogen_is": "a hydroxyl", "hydrogen": [{"nearest_O_Å": 0.996, "next_O_Å": 1.65, "between_those_O_Å": 2.61, "nearest_O's_metals": "Ga at 1.85 Å (4 O), Zn at 1.97 Å (4 O)", "Bader_charge_e": 0.62}], "trapped_electrons": {"of_the_highest_filled_level": "Zn with 3 O has 23% (and gains 0.53 e), Ga with 3 O has 20% (and gains 0.63 e)", "closest_of_those_metals": "Zn–Ga at 2.34 Å, against 2.91 in the perfect film"}, "from_the_chosen_site_Å": 3.41, "film's_change": {"furthest_move": "O by 1.89 Å", "move_over_0.5_Å": "2 O and 1 In", "bonds_broken": "1 In–O, 1 Ga–O and 2 Zn–O", "bonds_made": "1 Zn–O"}, "atoms_within_3.5_Å_xyz": "H 0.00 0.00 0.00; O -0.10 -0.99 -0.11; O 0.69 1.49 0.16; Ga 1.65 -1.57 -0.22; Zn -1.34 -1.61 1.29; Ga 0.84 1.59 -1.77; Ga 2.33 1.17 1.02; Zn -0.80 2.91 0.05; O 2.98 -0.39 0.23; O -1.33 -0.59 2.96; Zn 0.07 0.10 -3.39; O 1.74 -2.64 1.30; O -2.50 2.25 -0.80", "H's_wavenumbers_cm⁻¹": [3085, 1227, 881], "trapped_electrons'_Kohn–Sham_level_eV": {"r²SCAN": -0.59, "HSE06": -1.28, "DD-PBE0": -2.18, "HISS": -1.85, "HSE06, relaxed": -1.32}, "formation_energy_eV": {"r²SCAN": 0.3, "HSE06": 0.08, "DD-PBE0": -0.34, "HISS": -0.26, "HSE06, relaxed": 0.03}, "of_which_the_images'_correction_in_r²SCAN_eV": 0.14, "to_add_for_a_free_energy_eV": {"for its H, against 0.05 bar of H₂": {"100 °C": 0.44}}, "relaxed_at_+1,_in_r²SCAN_at_the_lower_cutoff": {"over_the_form_given_at_+1_eV": 0.72, "film's_furthest_atom_from_its_first_place_Å": 1.77}}], "level_(+1/−1)_from_the_conduction_edge_eV": {"r²SCAN": 0.71, "HSE06": 0.49, "DD-PBE0": 0.07, "HISS": 0.13, "HSE06, relaxed": 0.46}, "that_level_with_each_form_at_−1_eV": {"searched as H⁻ on metal": {"r²SCAN": 0.96, "HSE06": 0.77, "DD-PBE0": 0.34, "HISS": 0.37, "HSE06, relaxed": 0.74}, "searched as a hydroxyl beside two trapped electrons": {"r²SCAN": 0.71, "HSE06": 0.49, "DD-PBE0": 0.07, "HISS": 0.13, "HSE06, relaxed": 0.46}}, "stable_charge_at_the_conduction_edge,_before_any_hop": {"r²SCAN": "+1", "HSE06": "+1", "DD-PBE0": "+1", "HISS": "+1", "HSE06, relaxed": "+1"}, "those_methods_agree_on_it": true, "notes": ["In the second form at −1, the film doesn't go back once the defect is undone, but in r²SCAN stays 0.07 eV over where it began."], "note_on_the_runs": "A run of rough relaxations has up to four, with the time of all and the steps of the longest.", "run_times": ["rough r²SCAN relaxations of a search, in our DFT code, 31 runs (162 to 163 atoms): 50 to 534 s each on 8 vCPUs (AMD EPYC, Intel Xeon).", "relaxations with a learned potential, and not DFT, 2 runs (163 atoms): 5 to 7 s each on one shared H100.", "r²SCAN relaxation and single point, in our DFT code, 5 runs (162 to 163 atoms): 181 to 719 s each on 8 vCPUs (AMD EPYC, Intel Xeon).", "single points in HSE06, DD-PBE0, HISS, with the search for lower states, in our DFT code, 3 runs (162 to 163 atoms): 43 to 59 s each on one H200.", "HSE06 relaxation and single point, in our DFT code, 3 runs (162 to 163 atoms): 20 to 30 s each on one H200.", "r²SCAN force constants by finite differences, in our DFT code, 3 runs (163 atoms): 216 to 527 s each on 8 vCPUs (AMD EPYC, Intel Xeon).", "the molecule H₂ in each method, in our DFT code (2 atoms): 43 s on one H200.", "rough r²SCAN relaxations of a search, in our DFT code, 25 runs (162 to 163 atoms): 153 to 2,020 s each on 4 vCPUs (AMD EPYC, Intel Xeon).", "single points in HSE06, DD-PBE0, HISS, with the search for lower states, in our DFT code (163 atoms): 54 s on one H100.", "HSE06 relaxation and single point, in our DFT code (163 atoms): 25 s on one H100.", "r²SCAN relaxation and single point, in our DFT code (162 atoms): 19 s on one H200.", "single points in r²SCAN, HSE06, DD-PBE0, HISS, with the search for lower states, in our DFT code (162 atoms): 115 s on one H200.", "single points in HSE06, with the search for lower states, in our DFT code (162 atoms): 37 s on one H200."]}